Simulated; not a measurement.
{"formula": "La3MgCo", "space_group": "Pm-3m", "property": "magnetic ground state among collinear orders", "method": {"name": "r²SCAN", "program": "dft", "known_error": "On metals of V to Ni other than oxides and halides in our tests, it told rightly whether a magnet has a net moment or is an antiferromagnet in 82 of 96, made strong magnets' net moments 14% too large on average, and gave moments to 13 of 22 that have no magnetic order. Its competing phases and elements may have used any of our builds. Put on one zero, their energies agreed within 0.13 meV per atom in nine of ten, but about one magnetic run in fifty ended in another state."}, "notes": ["r²SCAN puts the magnetic metals Cr, Fe and Co too low in energy beside many of their compounds, so one that has been made can seem unstable, most of all where that element is among its competing phases."], "structure": {"cell": {"a": 5.391}, "sites": [["La", "3c", 0, 0.5, 0.5], ["Mg", "1a", 0, 0, 0], ["Co", "1b", 0.5, 0.5, 0.5]], "relaxed_in": "r²SCAN", "starting_structure": "a calculated one from the Alexandria database"}, "values": {"magnetic_order": "none", "kind_of_order_is_decided_in_this_method": true, "net_moment_μB_per_formula_unit": 0.0}, "ground_state": {"method": "r²SCAN", "program": "dft", "energy_above_hull_meV_per_atom": 55}, "notes_on_the_results": {"notes": ["No lower state came from starting with parallel or opposed spins."]}}